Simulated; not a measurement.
{"formula": "Ge2SeI2", "space_group": "R-3m", "property": "relaxed structure and formation energy", "method": {"name": "r²SCAN+rVV10", "program": "dft", "known_error": "On layered crystals in our tests, it missed measured formation enthalpies by 0.08 eV per atom and volumes by 1.9% on average. Its competing phases and elements may have used any of our builds. Put on one zero, their energies agreed within 0.13 meV per atom in nine of ten, but about one magnetic run in fifty ended in another state."}, "notes": ["A learned potential took the relaxation's first steps, and DFT finished it. No distortion of lower symmetry was looked for, except any that an order of spins or orbitals brings, so the crystal may be unstable against one.", "The values with spin–orbit coupling rest on a further run, with no atom moved. All the others leave it out.", "The hull is built from a list of measured and predicted phases of these elements, in the same method. Most of those were relaxed by a learned potential and then loosely by DFT, which in a few left the potential's cell as it was.", "Our list of phases has no other structure of this formula, so none was compared.", "The gap in r²SCAN+rVV10 is typically 20 to 30% too narrow, by our tests."], "caution": "Some of these results are doubtful; see the notes after them.", "values": {"formation_energy_eV_per_atom": -0.236, "energy_above_hull_meV_per_atom": 46, "cohesive_energy_eV_per_atom": 2.98, "band_gap_eV": 1.16, "gap_is_direct": true, "least_direct_gap_eV": 1.16, "density_g_per_cm3": 5.37, "volume_Å3_per_atom": 29.56, "magnetic_order": "none", "formation_energy_with_spin_orbit_eV_per_atom": -0.227, "band_gap_with_spin_orbit_eV": 1.06, "least_direct_gap_with_spin_orbit_eV": 1.06, "dimensions_of_bonding": 2, "is_polar": false, "nearest_neighbours_Å": {"Ge–Se": 2.83, "Ge–I": 2.99}, "neighbours": {"Ge": "3 Se at 2.83 Å and 3 I at 2.99 Å [GeSe₃I₃ octahedron, angles 87 to 93°]", "Se": "6 Ge at 2.83 Å", "I": "3 Ge at 2.99 Å"}, "shortest_distances_of_other_pairs_Å": {"Ge–Ge": 3.9}, "lowest_mixture_of_other_formulas": [{"formula": "GeI2", "space_group": "R-3m", "share_of_atoms": 0.6, "formation_energy_eV_per_atom": -0.307, "structure_is_from": "the Materials Project"}, {"formula": "GeSe", "space_group": "R-3m", "share_of_atoms": 0.4, "formation_energy_eV_per_atom": -0.242, "structure_is_from": "Alexandria"}], "energy_above_that_mixture_meV_per_atom": 46}, "structure": {"cell": {"a": 4.102, "c": 30.437}, "sites": [["Ge", "6c", 0, 0, 0.3842], ["Se", "3a", 0, 0, 0], ["I", "6c", 0, 0, 0.2228]], "relaxed_in": "r²SCAN+rVV10", "before_relaxation": {"source": "a calculated one from the Alexandria database", "space_group": "C2/m", "cell": {"a": 7.191, "b": 4.153, "c": 11.631, "beta": 103.37}, "sites": [["Ge", "4i", 0.2813, 0, 0.8614], ["Se", "2a", 0, 0, 0], ["I", "4i", 0.4456, 0, 0.3002]]}}, "notes_on_the_results": {"notes": ["The crystal's relaxation moved far from the starting structure.", "The crystal's relaxation began in space group C2/m with 5 atoms in the primitive cell, and ended within 0.03 Å of the higher symmetry of space group R-3m.", "Through its 3 Se and 3 I, Ge shares edges with 9 Ge, and corners with 3 Ge (Ge–Se–Ge 180°).", "The strongest bonds, judged by their lengths, form layers, and the shortest contact between those is I–I at 4.16 Å.", "The formation energy is relative to diamond Ge, trigonal Se and solid I₂.", "The GeSe in the mixture lies 29 meV per atom below a measured form, which is in space group Pnma (COD 1528768).", "No moments survive from a start with parallel spins.", "The band gap is direct, at Γ."]}, "run_times": {"relaxation_and_ground_state": ["The learned potential PET-MAD, first guess at the structure, which DFT may not use (5 atoms): 10 s on 4 vCPUs (Intel Xeon).", "r²SCAN+rVV10 single point, 2 runs (5 atoms): 8 s (72 k-points, spin-polarised) and 12 s (42 k-points) on 4 vCPUs.", "r²SCAN+rVV10 relaxation, 2 runs (5 atoms, 72 k-points): 10 s (6 steps) and 18 s (8 steps) on 4 vCPUs (AMD EPYC).", "r²SCAN+rVV10 relaxation (5 atoms, 288 k-points, 6 steps): 12 s on 16 vCPUs (AMD EPYC).", "r²SCAN+rVV10 single point with band energies, 2 runs (5 atoms, 72 k-points): 4 s (bands at 5 k-points) and 11 s (bands at 132 k-points) on 4 vCPUs (AMD EPYC).", "r²SCAN+rVV10+SOC single point with band energies (5 atoms, 42 k-points, bands at 10 k-points): 8 s on 4 vCPUs (AMD EPYC).", "Together these used 8.6 vCPU-minutes."]}}